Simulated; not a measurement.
{"formula": "In3AlAs4", "space_group": "P-43m", "property": "point defect", "of": {"defect": "interstitial H"}, "method": {"name": "r²SCAN+rVV10 supercell at one k-point, searched from several starting structures in PBEsol, corrected for its size, and set against HSE06's band edges, with the energies of the states that are stable or nearly so from a larger supercell of 96 atoms", "program": "VASP 6.6.1, with our DFT code for the band edges and the permittivity, and pydefect 0.10.1 for the correction", "known_error": "Hydrogen's levels were 0.07 eV from measured ones on average in eight semiconductors; formation energies were 0.5 eV off for Schottky and Frenkel pairs, nearly all in halides, and a like calculation of neutral oxygen vacancies was 0.8 eV off; those tests had no larger supercell."}, "notes": ["Charges from +1 to −1 were calculated, in a supercell of 48 atoms whose images lie 10.3 Å apart. There, at one mean-value k-point, away from Γ, VASP relaxed 14 defect structures with PBEsol, and then, with r²SCAN+rVV10, the best at each charge that the defect held. A relaxation stops, often at its first step in the second functional, once it is predicted to gain under 4 meV more in the first or 8 meV in the second, and that gain is counted. One that runs out of steps may have up to 50 meV left. The size correction (after Kumagai and Oba) uses a static permittivity of 13.6.", "H₂ is taken as no richer than at 1000 K and 1 bar, and all else is at 0 K.", "Only its likeliest places were calculated, so a lower one may have been missed. Only the nearest neighbours are listed, so longer bonds may be left out."], "caution": "The crystal's structure or ground state is in some doubt; see the notes after the results.", "values": {"host_band_gap_eV": 1.03, "stable_charges": [1, -1], "transition_levels": [{"charges": "+1/-1", "above_valence_band_eV": 0.81, "below_conduction_band_eV": 0.23}], "formation_energy_with_fermi_level_at_valence_band_top_eV": {"+1": 1.17, "-1": 2.78}, "formation_energy_with_fermi_level_in_mid_gap_eV": 1.69, "growth_for_these_energies": {"favours_the_defect": "most", "chemical_potentials_from_elements_at_0_K_eV": {"H": -0.71}, "in_equilibrium_with": ["H₂ gas at 1000 K and 1 bar"]}}, "structure": {"cell": {"a": 5.972}, "sites": [["In", "3c", 0, 0.5, 0.5], ["Al", "1a", 0, 0, 0], ["As", "4e", 0.2391, 0.2391, 0.2391]], "relaxed_in": "r²SCAN+rVV10", "starting_structure": "an ordered model of a disordered alloy, made by putting other elements into a structure from the Materials Project or the Crystallography Open Database and relaxing it with the learned potential PET-OMat"}, "ground_state": {"method": "r²SCAN+rVV10", "program": "our DFT code", "energy_above_hull_meV_per_atom": 8, "magnetic_order": "none"}, "notes_on_the_results": {"notes": ["Aligned by the mean electrostatic potential, HSE06's valence-band top lies 0.16 eV below r²SCAN+rVV10's, and its conduction-band bottom 0.13 eV above r²SCAN+rVV10's, whose gap is 0.74 eV with the supercell's settings. Unless it is said below, a deep level stays put while those edges move, so its depth changes by that edge's shift.", "With r²SCAN+rVV10, VASP also relaxed the states that are stable or nearly so in a larger supercell, of 96 atoms whose images lie 14.6 Å apart, and corrected them likewise. That changed their energies by 0.00 eV at +1, −0.02 eV at 0 and −0.04 eV at −1. The results include those changes, while the structures and any other state's energy are the first cell's. Counting from the valence-band top, the first cell alone gave (+1/−1) at 0.83 eV.", "The level (+1/−1) takes more than one electron at once (negative U), and there the charge 0 lies 0.22 eV higher by a hydrogen-like estimate.", "At a charge of +1, it has 1 As at 1.51 Å. At a charge of −1, it has 1 Al at 1.67 Å.", "The remaining notes are on the crystal's structure and ground state.", "At its size, the gap in r²SCAN+rVV10 is typically 20 to 40% too narrow, by our tests, and can be under half the real one."]}, "run_times": {"this_property": ["Our DFT code, r²SCAN single point, 2 runs (8 atoms): 5 s (54 k-points) and 7 s (256 k-points) on 4 vCPUs (AMD EPYC).", "Our DFT code, r²SCAN single point with band energies, 3 runs (8 atoms): from 3 s (5×5×5 k-mesh, bands at 4 k-points) to 12 s (108 k-points, bands at 51 k-points) on 4 vCPUs (AMD EPYC), summing to 20 s.", "Our DFT code, HSE06 single point (8 atoms, 5×5×5 k-mesh): 27 s on 16 vCPUs (AMD EPYC).", "Our DFT code, r²SCAN DFPT Γ-point phonons, permittivity and Born charges with their ground state (8 atoms, 256 k-points, 256-point k-mesh for the density and further k-points of its own for the field's response): 51 s on 16 vCPUs (AMD EPYC).", "pydefect, finite-size charge corrections, 16 runs: 2 s each on 4 vCPUs (AMD EPYC), summing to 32 s.", "Its runs, timed or not, include those on the perfect crystal, and any on an element, but not those behind its hull of competing phases."]}}